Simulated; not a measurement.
{"conductor": "RuAl (CsCl type)", "grain_boundary": "asymmetric 46.4° boundary (12 -11 5)/(16 -3 -5) (Σ29)", "series": ["Asymmetric high-angle grain boundaries in RuAl (CsCl type)", "The asymmetric 46.4° boundary (12 -11 5)/(16 -3 -5) (Σ29) in cubic conductors"], "method_of_the_energies": "Plane-wave PAW DFT in our DFT code, at 0 K, without vibrations or spin–orbit coupling. The periodic cell has 350 atoms, and two boundaries about 16 Å apart, which an inversion makes alike. r²SCAN relaxed its atoms (to 0.015 eV/Å, on a coarser mesh, and without the program's test for saddles) and its third vector. The energies are single points on a mesh of 16 k-points in the whole zone, in a single layer along the normal, with a Gaussian smearing of 0.15 eV extrapolated to none, and with the search for lower electronic states on. Those in PBEsol and RPBE are on r²SCAN's structures, scaled evenly to each method's own bulk volume. The plane waves fade out smoothly around 450 eV in r²SCAN, 450 eV in PBEsol and 450 eV in RPBE. The boundary's energy is the excess over the perfect crystal, on the same k-points in the plane, so that much of their error cancels.", "method_of_the_resistance": "Landauer transmission at zero bias between two semi-infinite perfect crystals, from plane-wave PAW DFT in our DFT code, in r²SCAN, PBEsol and LAK (the meta-GGA of Lebeda, Aschebrock and Kümmel), all on one structure. The junction's potential comes from a slab of 520 atoms, with about 15 Å or more of each crystal, k-points that span 38 Å or more, a Gaussian smearing of 0.1 eV and no search for lower electronic states. Each crystal's potential comes from a bulk run of its own. The plane waves fade out smoothly around 450 eV in r²SCAN, 360 eV in PBEsol and 570 eV in LAK. The conductance per area, G, is averaged over the electrons' energies at 300 K, with the atoms at rest, and is summed over 38 inequivalent k-points in r²SCAN, on a fixed mesh of 12×6. With G₁ and G₂ the perfect crystals' ballistic conductances, the specific resistance is 1/G − (1/G₁ + 1/G₂)/2, a formula that takes the arriving electrons' directions to be randomised. 1 fΩ m² is 10⁻¹⁵ Ω m². The junction is one boundary of the periodic cell, cut midway to the next on each side, and not relaxed again. The program's second, refined self-consistent run was left out.", "structure_found_by": "Learned potentials only proposed the structures. 4 independent searches, and one more from their best, made 9,004 trials on the learned NEP89 and PET-MAD-XS, many with annealing, that varied the grains' slide and the boundary's number of atoms, and exchanged unlike atoms, at the crystal's own composition. The learned PET-MAD ranked the best, and another learned potential annealed the lowest again. r²SCAN relaxed 18 candidates, and this is the lowest that ended soundly, as the relaxation's mesh ranked them. No larger repeat was tried, and the search kept the boundary to a layer about 10 Å thick.", "tests": "These tests began from our usual meshes, which have a single layer of k-points along the normal. We tested one randomly drawn high-angle boundary in each of nine conductors, in r²SCAN. Grains about 1.7 times as thick changed the energy by at most 3%. Outside MoSi2, they changed the resistance by 4% in Cu and by under 2% in the rest. In six, 18 Å of each crystal in place of 11, and a finer sum over k-points, each changed the resistance by under 1%. MoSi2's changed by 7% with a longer slab and by 2% with a finer sum. Searches twice as long, from other seeds, changed the energy by at most 1.9% for eight boundaries in elemental metals and eight in compounds, but two of their resistances by 5 and 9%. For one boundary each in CoAl, RhAl, IrAl, NiSi and NiSi2, 22 Å of each crystal in place of 15 changed the resistance by at most 0.4%, though a crystal's potential had strayed by up to 0.5 eV. On 15 ordered grain boundaries in 11 conductors, 25 Å of each crystal in the slab changed the resistance by at most 0.5%. As a second code, SIESTA with TBtrans repeated 21 of our smaller general boundaries and faults in PBEsol, on the same structures and by the same formula. Of those, 9 had guests, and all were drawn at random. Our DFT code's whole resistance differed from SIESTA's by a median 0.9%, and by at most 19%.", "lab_check": "We found no usable measurement of the resistance of a boundary or fault in such a compound. On elemental metals' clean boundaries this method missed its lab check, as in earlier studies, since real polycrystals resisted up to several times as much. These energies haven't been compared with measurements.", "geometry": {"chosen": "At random, from the boundaries with unlike planes on the two sides that fit a small periodic cell, are turned by over 15° and lie over 10° from a symmetric one, leaving out those near Σ3 to Σ11. It stands for a general boundary, but isn't a draw from a real film's.", "lower grain": {"plane": "(12 -11 5)", "along_x": "[-1 -2 -2]"}, "upper grain": {"plane": "(16 -3 -5)", "along_x": "[-1 -2 -2]"}, "disorientation_deg": 46.4, "that_smallest_equivalent_rotation's_axis_from_the_boundary's_normal_deg": 90, "sigma": 29, "largest_strain_of_either_grain_in_the_plane_percent": 0.0, "r²SCAN_lattice_constants_A": [2.983, 2.983, 2.983]}, "energy_J_m2": {"r²SCAN": 1.85, "PBEsol": 1.84, "RPBE": 1.64}, "resistance": {"r²SCAN": {"specific_resistance_fOhm_m2": 1.26, "conductance_per_fOhm_m2": 0.4999, "perfect_crystal's_ballistic_conductance_per_fOhm_m2": {"lower grain": 1.37, "upper grain": 1.31}, "percent_of_channels_reflected": {"lower grain": 63.6, "upper grain": 62.0}, "percent_that_must_reflect_for_want_of_a_channel_at_the_same_wavevector_of_this_cell": {"lower grain": 5.0, "upper grain": 1.0}, "change_in_the_resistance_on_every_other_k_point_percent": 0.2}, "PBEsol": {"specific_resistance_fOhm_m2": 1.19, "conductance_per_fOhm_m2": 0.5165, "perfect_crystal's_ballistic_conductance_per_fOhm_m2": {"lower grain": 1.37, "upper grain": 1.32}, "percent_of_channels_reflected": {"lower grain": 62.3, "upper grain": 60.8}, "percent_that_must_reflect_for_want_of_a_channel_at_the_same_wavevector_of_this_cell": {"lower grain": 5.0, "upper grain": 1.0}, "change_in_the_resistance_on_every_other_k_point_percent": 0.0}, "LAK": {"specific_resistance_fOhm_m2": 1.33, "conductance_per_fOhm_m2": 0.4808, "perfect_crystal's_ballistic_conductance_per_fOhm_m2": {"lower grain": 1.38, "upper grain": 1.31}, "percent_of_channels_reflected": {"lower grain": 65.0, "upper grain": 63.3}, "percent_that_must_reflect_for_want_of_a_channel_at_the_same_wavevector_of_this_cell": {"lower grain": 5.0, "upper grain": 1.0}, "change_in_the_resistance_on_every_other_k_point_percent": -0.1}}, "its_range_across_methods_as_percent_of_their_mean": 11.3, "resistivity_that_one_such_boundary_across_a_line_every_10_nm_would_add_uOhm_cm": {"r²SCAN": 12.6, "PBEsol": 11.9, "LAK": 13.3}, "resistance_over_that_of_a_wall_that_scatters_every_electron_at_random": {"r²SCAN": 1.7, "PBEsol": 1.6, "LAK": 1.8}, "copper_by_the_same_methods": {"of": "the same boundary", "specific_resistance_fOhm_m2": {"r²SCAN": 0.18, "PBEsol": 0.18, "LAK": 0.185}, "this_one's_over_that": {"r²SCAN": 7.0, "PBEsol": 6.6, "LAK": 7.2}}, "another_form_of_this_boundary": {"about": "In r²SCAN, the highest form on which one of the searches ended, as the relaxation's mesh ranked them.", "energy_J_m2": 1.85, "specific_resistance_fOhm_m2": 1.23}, "the_boundary": {"about": "In r²SCAN, against the perfect crystal with as many atoms. An atom is disturbed if its dozen or so nearest neighbours lie, as a root mean square, over 0.26 Å from their places on either side, where one of the wrong element counts as missing.", "repeat's_area_A2": 151.5, "excess_volume_A3_per_A2": 0.28, "disturbed_atoms_per_nm2": 39.6, "thickness_of_their_layer_A": 7.6, "change_in_pairs_within_2.78_A_per_nm2": {"Al–Al": 8.6, "Al–Ru": -31.0, "Ru–Ru": 9.9}, "shortest_distances_A": {"Al–Al": {"here": 2.57, "in_the_bulk": 2.98}, "Al–Ru": {"here": 2.34, "in_the_bulk": 2.58}, "Ru–Ru": {"here": 2.36, "in_the_bulk": 2.98}}, "roomiest_hole's_distance_to_its_atoms_A": {"here": 2.18, "in_the_bulk": 1.67}}, "structure": {"repeat_in_the_plane_A": [[8.9491, 0.0, 0.0], [-3.9774, 16.9331, 0.0]], "lower_crystal": {"fills_the_heights_below_A": 0.0, "vectors_A": [[-8.9491, 0.0, 0.0], [3.9774, -16.9331, 0.0], [-2.983, 2.9779, 0.1752]], "atoms_A": [["Ru", 0.0, 14.977, -0.613], ["Al", -2.486, 15.444, -0.088]]}, "atoms_between_A": [["Al", 7.467, 1.491, 0.067], ["Ru", 0.988, 9.953, 0.088], ["Al", 4.49, 4.47, 0.228], ["Ru", -1.994, 12.937, 0.296], ["Al", 1.491, 7.443, 0.442], ["Ru", 3.97, 15.91, 0.457], ["Ru", 4.976, 1.954, 0.588], ["Al", -1.503, 10.422, 0.638], ["Ru", 2.008, 4.938, 0.757], ["Al", 4.467, 13.397, 0.812], ["Ru", -0.992, 7.917, 0.966], ["Al", 1.48, 16.382, 0.975], ["Al", 2.489, 2.418, 1.134], ["Ru", 4.962, 10.891, 1.182], ["Al", -0.485, 5.407, 1.231], ["Ru", 1.99, 13.884, 1.323], ["Ru", -1.005, 16.841, 1.497], ["Al", 5.478, 8.385, 1.501], ["Ru", 0.008, 2.891, 1.64], ["Al", 2.476, 11.367, 1.68], ["Ru", 5.975, 5.882, 1.818], ["Al", -0.512, 14.336, 1.861], ["Ru", 2.997, 8.854, 2.0], ["Al", 0.492, 0.374, 2.022], ["Al", 6.475, 3.357, 2.145], ["Ru", -0.005, 11.828, 2.206], ["Al", 3.477, 6.341, 2.386], ["Ru", -3.01, 14.797, 2.402], ["Ru", 6.957, 0.837, 2.533], ["Al", 0.506, 9.321, 2.549], ["Ru", 4.002, 3.84, 2.665], ["Al", -2.489, 12.289, 2.752], ["Ru", 0.972, 6.79, 2.875], ["Al", 3.445, 15.251, 2.972], ["Al", 4.463, 1.308, 3.034], ["Ru", -1.989, 9.78, 3.096], ["Al", 1.548, 4.307, 3.177], ["Ru", 3.985, 12.762, 3.281], ["Ru", 0.964, 15.73, 3.448], ["Al", -1.509, 7.267, 3.449], ["Ru", 1.979, 1.768, 3.584], ["Al", 4.477, 10.245, 3.622], ["Ru", -0.939, 4.787, 3.659], ["Al", 1.505, 13.26, 3.745], ["Ru", 4.971, 7.743, 3.974], ["Al", -1.54, 16.175, 3.983], ["Al", -0.504, 2.22, 4.102], ["Ru", 2.013, 10.75, 4.12], ["Al", 5.511, 5.245, 4.24], ["Ru", -1.013, 13.705, 4.316], ["Al", 2.452, 8.173, 4.361], ["Ru", 4.938, 16.648, 4.495], ["Ru", 5.967, 2.703, 4.567], ["Al", -0.525, 11.196, 4.631], ["Al", 5.432, 14.157, 4.89], ["Ru", 3.004, 5.694, 4.904], ["Al", 6.442, 0.177, 4.984], ["Ru", 0.001, 8.636, 5.005], ["Al", 3.528, 3.19, 5.047], ["Ru", 5.918, 11.632, 5.265], ["Al", 0.553, 6.173, 5.387], ["Ru", 3.938, 0.63, 5.486], ["Al", 6.447, 9.092, 5.503], ["Ru", 2.926, 14.605, 5.573], ["Ru", 1.061, 3.675, 5.579], ["Al", 3.504, 12.132, 5.77], ["Al", 7.572, 4.109, 5.917], ["Al", 0.442, 15.135, 5.989], ["Al", 1.407, 1.078, 6.011], ["Ru", 7.039, 6.601, 6.037], ["Ru", 3.824, 9.544, 6.134], ["Ru", 1.005, 12.671, 6.156], ["Al", 4.617, 7.036, 6.365], ["Al", 1.325, 10.159, 6.371], ["Ru", -2.032, 15.538, 6.555], ["Ru", 7.843, 1.593, 6.618], ["Ru", 5.048, 4.549, 6.67], ["Al", -1.493, 13.106, 6.699], ["Al", 5.36, 2.011, 6.933], ["Al", 4.497, 16.061, 6.952], ["Ru", 2.25, 7.666, 6.987], ["Ru", -1.131, 10.512, 7.086], ["Ru", 2.932, 2.51, 7.39], ["Ru", 5.0, 13.466, 7.425], ["Al", 2.472, 5.139, 7.432], ["Al", -0.071, 7.989, 7.46], ["Ru", 1.971, 16.523, 7.584], ["Ru", 5.302, 10.533, 7.681], ["Al", 0.412, 3.042, 7.827], ["Al", -0.519, 16.872, 7.957], ["Ru", 6.621, 8.152, 8.147], ["Ru", 6.914, 3.836, 8.236], ["Al", 0.365, 12.082, 8.327], ["Al", 2.588, 14.085, 8.332], ["Ru", -0.043, 5.625, 8.445], ["Al", 2.61, 10.045, 8.598], ["Ru", 1.06, 0.657, 8.613], ["Ru", 0.033, 14.454, 8.774], ["Al", 4.425, 3.767, 8.899], ["Al", 4.332, 7.954, 9.028], ["Ru", -2.077, 12.357, 9.095], ["Al", 6.678, 1.513, 9.177], ["Al", -2.472, 14.916, 9.185], ["Ru", 0.013, 9.88, 9.269], ["Al", 4.346, 12.054, 9.38], ["Al", 6.364, 5.913, 9.502], ["Ru", 1.876, 7.782, 9.512], ["Ru", 2.008, 3.671, 9.545], ["Al", 4.237, 16.282, 9.665], ["Ru", 3.983, 1.51, 9.787], ["Al", 6.481, 9.901, 9.962], ["Ru", 1.993, 12.058, 10.045], ["Ru", 1.878, 16.199, 10.17], ["Ru", 3.855, 5.737, 10.205], ["Al", -0.419, 3.62, 10.253], ["Al", -0.59, 7.685, 10.315], ["Ru", 3.996, 9.893, 10.58], ["Ru", 4.014, 14.077, 10.702], ["Ru", 6.027, 3.531, 10.728], ["Al", 1.594, 1.533, 10.798], ["Al", -0.368, 11.904, 10.884], ["Al", 1.394, 5.694, 10.904], ["Al", -0.529, 16.212, 10.945], ["Ru", 5.91, 7.741, 11.082], ["Ru", 8.027, 1.34, 11.23], ["Al", 1.549, 9.804, 11.317], ["Ru", 6.018, 11.931, 11.381], ["Al", 1.505, 14.064, 11.507], ["Al", 3.544, 3.464, 11.528], ["Ru", -2.98, 16.136, 11.556], ["Ru", -1.036, 5.593, 11.612], ["Al", 3.431, 7.691, 11.796], ["Al", 5.527, 1.28, 11.893], ["Ru", -0.971, 9.729, 11.997], ["Ru", -1.014, 13.99, 12.084], ["Al", 3.521, 11.889, 12.128], ["Ru", 1.023, 3.457, 12.253], ["Al", 5.433, 5.521, 12.292], ["Al", 3.474, 16.041, 12.372], ["Ru", 0.962, 7.629, 12.47], ["Ru", 3.071, 1.228, 12.686], ["Al", 5.496, 9.714, 12.694], ["Al", 7.464, 3.347, 12.842], ["Ru", 1.059, 11.822, 12.858], ["Al", 5.471, 13.946, 12.881], ["Ru", 2.97, 5.472, 13.01], ["Ru", 1.003, 16.01, 13.078], ["Al", -1.508, 7.55, 13.208], ["Al", 0.551, 1.148, 13.336], ["Ru", 3.014, 9.656, 13.38], ["Al", -1.446, 11.763, 13.509], ["Ru", 5.009, 3.285, 13.533], ["Ru", 2.997, 13.865, 13.631], ["Al", 0.482, 5.456, 13.738], ["Al", -1.485, 15.924, 13.767], ["Ru", 4.97, 7.504, 13.903], ["Ru", 7.0, 1.114, 14.0], ["Al", 0.54, 9.598, 14.09], ["Ru", 5.008, 11.716, 14.192], ["Al", 2.539, 3.241, 14.271], ["Al", 0.479, 13.811, 14.297], ["Ru", 6.953, 5.341, 14.398], ["Ru", 5.0, 15.886, 14.49], ["Al", 2.489, 7.453, 14.598], ["Al", 4.542, 1.056, 14.751], ["Ru", -1.953, 9.539, 14.79], ["Ru", 0.015, 3.174, 14.904], ["Al", 2.529, 11.631, 14.935], ["Ru", -1.979, 13.749, 15.013], ["Al", 4.479, 5.294, 15.112], ["Al", 2.515, 15.847, 15.212], ["Ru", 0.015, 7.405, 15.323], ["Ru", 2.03, 0.99, 15.412], ["Al", 4.508, 9.488, 15.474], ["Al", 6.487, 3.117, 15.61], ["Ru", 0.024, 11.584, 15.61]], "upper_crystal": {"fills_the_heights_above_A": 15.698, "vectors_A": [[8.9491, 0.0, 0.0], [-3.9774, 16.9331, 0.0], [1.9887, -6.3645, 0.1752]], "atoms_A": [["Ru", 8.973, 3.176, 14.91], ["Al", 6.487, 3.117, 15.61]]}}, "run_times": ["r²SCAN relaxation of the bulk, in our DFT code (2 atoms): 8 s on 16 vCPUs (AMD EPYC).", "search for the boundary's low forms, on the learned potentials NEP89, PET-MAD-XS and PET-MAD, 5 runs: 8,739 to 8,889 s each on 32 vCPUs (AMD EPYC, Intel Xeon).", "anneals by molecular dynamics, and relaxations with a learned potential, and not DFT, 3 runs (338 to 356 atoms): 702 to 855 s each on one shared H100.", "r²SCAN relaxation of a form of the boundary, in our DFT code, 18 runs (338 to 356 atoms): 154 to 758 s each on 32 vCPUs (AMD EPYC, AMD EPYC 9755, Intel Xeon).", "r²SCAN single points of the grains' perfect crystals, in our DFT code (2 atoms): 9 s on 16 vCPUs (AMD EPYC).", "r²SCAN single point of the bicrystal, in our DFT code, 2 runs (350 to 356 atoms): 247 to 339 s each on one H100.", "r²SCAN single points of the grains' perfect crystals, in our DFT code (2 atoms): 13 s on one H100.", "PBEsol relaxation of the bulk, in our DFT code (2 atoms): 6 s on 16 vCPUs (AMD EPYC).", "PBEsol single point of the bicrystal, in our DFT code (350 atoms): 70 s on one H100.", "PBEsol single points of the grains' perfect crystals, in our DFT code (2 atoms): 15 s on one H100.", "RPBE relaxation of the bulk, in our DFT code (2 atoms): 6 s on 16 vCPUs (AMD EPYC).", "RPBE single point of the bicrystal, in our DFT code (350 atoms): 73 s on one H100.", "RPBE single points of the grains' perfect crystals, in our DFT code (2 atoms): 17 s on one H100.", "r²SCAN transmission in our DFT code, 2 runs (520 to 522 atoms): 668 to 683 s each on one H100.", "PBEsol transmission in our DFT code (520 atoms): 361 s on one H100.", "LAK transmission in our DFT code (520 atoms): 1,013 s on one H100."]}